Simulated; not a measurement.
{"material": "Zn on InAlP₂(001)", "family": "semiconductors under one contact", "design": {"semiconductor": "InAlP2", "face": "(001)", "contact": "Zn"}, "name": "Zn on InAlP₂(001)", "semiconductor": "InAlP2", "semiconductor_face": "(001)", "contact": "Zn", "contact_structure": "hcp", "contact_space_group": "P6_3/mmc", "spin": "none, so any magnetic order is left out", "terminating_element": null, "segregated_element": null, "method": "Periodic cells of alternating semiconductor and contact, each with two interfaces and its own orientation of the contact, which takes the strain. The learned potential PET-MAD chose each cell's endings and arrangement. Our DFT code then relaxed all but the semiconductor's middle in r²SCAN (PAW, 480 eV). A barrier joins r²SCAN's Fermi level to the bulk's HSE06 band edges through the electrostatic potential in that middle, with spin–orbit coupling in the valence edge. It and the interface energy are means of the cell's two interfaces. The interface energy is against the bulk semiconductor and the strained contact, whose strain energy is the learned potential's, at the chemical potentials given, which are in the middle of any range that is left free, and against the pure element for any added atoms. That with no reservoir has each cell at the potentials that favour it least, of those that the two crystals allow with the difference between the two mixed elements held as given. A relaxation has settled once its forces are under 0.12 eV/Å and the next step promises under 0.03 eV, or once they are under 0.35 eV/Å and two steps have gained under 0.03 eV.", "check_against_measurements": {"summary": "The calculated electron barriers were compared with 84 published values, for cleanly laid metals and a few silicides on 16 semiconductors, and their difference between two semiconductors under one contact was 0.42 eV off (root mean square), or 0.38 eV without two partly finished cases. Diamond, SiC, GaN and ZnO were then set aside, as their barriers had been 0.6 to 1.2 eV off in separate checks of changing the contact, and on the other eleven it was 0.30 eV off, against 0.58 eV for predicting none, with barriers that were 0.16 eV too low on average, and nearly 0.4 eV on ZnS, ZnTe and CdTe. The difference between two contacts on one III–V crystal was worse than predicting none, and so was that between two nitrides or other such compounds on Si or Ge. On Ge, counting a later comparison, six of the seven contacts that were calculated under 0.35 eV measure 0.49 to 0.60. The ordered alloys, InAs, GaSb, AlSb, AlP, BP, BAs, BeTe, CdSe, the polar faces of CdS, compound contacts on any of these but Si and Ge, hole barriers, interface energies and the effect of changing the face are unchecked.", "properties": {"electron barrier": {"bar": "missed, with an error in a change of 0.42 eV, against a bar of 0.40 and 1.50 for predicting no change, once two partly finished cases are counted", "least_change_taken_as_resolved": "0.45 eV"}}, "failed": {"a barrier's change between two contacts on one III–V crystal": "an error in a change of 0.22 eV, against a bar of 0.40 and 0.17 for predicting no change", "a barrier's change between two nitrides or other such compounds on Si or Ge": "an error in a change of 0.36 eV, against a bar of 0.40 and 0.26 for predicting no change"}}, "notes": ["every interface is clean and at 0 K; the search lets the outer 3 to 4 Å of each crystal mix, which for a reactive metal can take up most or all of the contact, as that may be only 11 Å thick", "the search is short and can miss the lowest arrangement, and the barriers have no image lowering or band bending", "the k-mesh is shifted to leave out the zone's centre, so states at a band's very edge aren't sampled; a negative barrier means that the Fermi level lies in the band, and its size is rough", "VASP supplied the band edges' small steps from the k-mesh to the true extrema, and the spin–orbit shift", "the two mixed elements' chemical potentials differ as the energies of formation of InP and AlP do, or as nearly as the contact allows", "InAlP₂ is an ordered crystal, which stands for the alloy with equal parts"], "caution": "Some of these results are doubtful; see the notes after them.", "electron_barrier_eV": 1.16, "hole_barrier_eV": 1.07, "hse06_band_gap_eV": 2.23, "interface_energy_J_per_m2": 0.43, "interface_energy_with_no_reservoir_J_per_m2": 0.63, "values_are": "means over the cells", "cells_without_a_result": 0, "barrier_standard_error_eV": 0.13, "barrier_standard_error_is": "from these cells' scatter", "chemical_potentials_against_the_elements_eV": {"In": -0.36, "Al": -1.1, "P": -0.36, "Zn": 0.0}, "cells": [{"contact_face": "(10-10)", "contact_strains_percent": [6.0, -3.5], "area_angstrom2": 64.4, "formula": "Al16In16P37Zn58", "electron_barrier_eV": 1.55, "hole_barrier_eV": 0.68, "interface_energy_J_per_m2": 0.45, "k_mesh": [6, 2, 1], "largest_force_eV_per_angstrom": 0.097, "relaxation_settled": true, "thickest_mixed_layer_angstrom": 1.6, "contact_atoms": 58, "contact_atoms_over_3.6_angstrom_from_the_semiconductors": 42, "structure_from_the_learned_potential": {"lattice_angstrom": [[4.012, 4.012, 0.0], [-8.024, 8.024, 0.0], [3.02, -0.961, 38.722]], "species": ["Zn", "Zn", "Zn", "Zn", "Zn", "Zn", "Zn", "Zn", "Zn", "Zn", "P", "Zn", "Zn", "Zn", "Zn", "P", "P", "P", "P", "In", "In", "In", "In", "P", "P", "P", "P", "Al", "Al", "Al", "Al", "P", "P", "P", "P", "In", "In", "In", "In", "P", "P", "P", "P", "Al", "Al", "Al", "Al", "P", "P", "P", "P", "In", "In", "In", "In", "P", "P", "P", "P", "Al", "Al", "Al", "Al", "P", "P", "P", "P", "In", "In", "In", "In", "P", "P", "P", "P", "Al", "Al", "Al", "Al", "P", "P", "P", "P", "Zn", "Zn", "Zn", "Zn", "Zn", "Zn", "Zn", "Zn", "Zn", "Zn", "Zn", "Zn", "Zn", "Zn", "Zn", "Zn", "Zn", "Zn", "Zn", "Zn", "Zn", "Zn", "Zn", "Zn", "Zn", "Zn", "Zn", "Zn", "Zn", "Zn", "Zn", "Zn", "Zn", "Zn", "Zn", "Zn", "Zn", "Zn", "Zn", "Zn", "Zn", "Zn", "Zn", "Zn"], "cartesian_positions_angstrom": [[-0.053, 3.929, -15.209], [-2.04, 5.861, -15.102], [2.465, 3.416, -14.82], [-7.054, 7.012, -14.959], [-4.545, 6.408, -14.776], [-3.919, 4.008, -15.186], [-1.99, 2.014, -15.138], [-5.064, 8.962, -15.028], [-2.518, 8.509, -14.893], [0.484, 1.511, -14.884], [-0.007, 5.98, -13.855], [0.0, 0.033, -12.698], [-4.011, 8.052, -12.712], [0.054, 4.205, -12.288], [-0.026, 7.867, -12.371], [-6.011, 8.044, -11.514], [2.116, 3.987, -11.368], [-2.008, 4.012, -11.332], [-2.087, 8.073, -11.413], [-5.995, 9.986, -9.858], [2.035, 6.006, -9.808], [-6.039, 6.08, -9.884], [-2.041, 6.06, -9.838], [0.034, 2.003, -8.272], [-4.004, 10.033, -8.28], [-0.008, 6.024, -8.294], [-4.045, 6.037, -8.291], [-0.001, 4.022, -6.997], [0.003, -0.001, -6.985], [-0.001, 8.034, -7.006], [-4.004, 8.031, -6.989], [-1.998, 8.021, -5.689], [-6.012, 8.024, -5.687], [2.004, 4.015, -5.691], [-2.008, 4.011, -5.696], [-2.006, 6.018, -4.14], [-2.006, 10.03, -4.14], [2.006, 2.006, -4.14], [2.006, 6.018, -4.14], [0.0, 6.018, -2.588], [-4.012, 6.018, -2.588], [-4.012, 10.03, -2.588], [0.0, 2.006, -2.588], [0.0, 8.024, -1.294], [-4.012, 8.024, -1.294], [0.0, 0.0, -1.294], [0.0, 4.012, -1.294], [-2.006, 8.024, 0.0], [-6.018, 8.024, 0.0], [2.006, 4.012, 0.0], [-2.006, 4.012, 0.0], [-2.006, 6.018, 1.552], [-2.006, 10.03, 1.552], [2.006, 2.006, 1.552], [2.006, 6.018, 1.552], [0.0, 6.018, 3.104], [-4.012, 6.018, 3.104], [-4.012, 10.03, 3.104], [0.0, 2.006, 3.104], [0.0, 8.024, 4.398], [-4.012, 8.024, 4.398], [0.0, 0.0, 4.398], [0.0, 4.012, 4.398], [-2.007, 8.013, 5.689], [-6.018, 8.016, 5.689], [2.007, 4.003, 5.689], [-2.005, 4.008, 5.69], [-2.015, 10.021, 7.247], [-2.003, 2.0, 7.248], [2.006, 1.997, 7.255], [-2.01, 6.012, 7.258], [-4.025, 6.009, 8.797], [-4.013, 10.011, 8.809], [0.008, 6.008, 8.796], [0.001, 1.992, 8.803], [-4.012, 8.006, 10.114], [0.001, 8.014, 10.1], [4.016, 3.998, 10.104], [0.003, 4.0, 10.101], [-1.995, 7.95, 11.423], [-6.017, 7.99, 11.43], [2.007, 4.006, 11.42], [-2.011, 4.047, 11.406], [-5.902, 5.954, 12.584], [-6.015, 10.014, 12.604], [1.847, 6.049, 12.559], [-1.991, 5.985, 12.76], [0.511, 3.475, 14.61], [-2.074, 4.087, 14.596], [-3.927, 5.922, 14.691], [3.08, 3.028, 14.741], [-2.482, 10.489, 14.963], [-1.876, 7.921, 14.53], [-4.474, 8.527, 14.64], [-0.024, 6.069, 14.65], [0.986, 0.956, 14.752], [-1.468, 1.509, 14.913], [-4.06, 10.099, 17.042], [-5.458, 5.519, 17.094], [2.076, 3.915, 16.995], [-0.468, 4.497, 16.851], [-2.961, 4.998, 17.023], [0.078, 1.948, 17.05], [-6.059, 8.131, 16.995], [1.513, 6.51, 17.028], [-0.957, 7.006, 16.942], [-3.466, 7.519, 16.854], [3.041, 3.0, 19.215], [-2.492, 10.525, 19.29], [0.464, 3.568, 19.13], [-1.385, 5.423, 19.159], [-3.97, 6.007, 19.314], [-1.554, 1.558, 19.204], [1.007, 0.98, 19.23], [0.615, 7.434, 19.266], [-1.998, 7.988, 19.208], [-4.512, 8.51, 19.118], [2.048, 4.013, 21.312], [-3.399, 11.449, 21.508], [-0.444, 4.508, 21.393], [-2.95, 5.057, 21.49], [-5.552, 5.568, 21.511], [1.51, 6.505, 21.534], [-0.01, 1.989, 21.325], [-1.024, 7.003, 21.396], [-3.633, 7.65, 21.463], [-5.464, 9.442, 21.407]]}, "structure_relaxed_in_r2scan": {"lattice_angstrom": [[4.012, 4.012, 0.0], [-8.024, 8.024, 0.0], [3.018, -0.927, 38.548]], "species": ["Zn", "Zn", "Zn", "Zn", "Zn", "Zn", "Zn", "Zn", "Zn", "Zn", "P", "Zn", "Zn", "Zn", "Zn", "P", "P", "P", "P", "In", "In", "In", "In", "P", "P", "P", "P", "Al", "Al", "Al", "Al", "P", "P", "P", "P", "In", "In", "In", "In", "P", "P", "P", "P", "Al", "Al", "Al", "Al", "P", "P", "P", "P", "In", "In", "In", "In", "P", "P", "P", "P", "Al", "Al", "Al", "Al", "P", "P", "P", "P", "In", "In", "In", "In", "P", "P", "P", "P", "Al", "Al", "Al", "Al", "P", "P", "P", "P", "Zn", "Zn", "Zn", "Zn", "Zn", "Zn", "Zn", "Zn", "Zn", "Zn", "Zn", "Zn", "Zn", "Zn", "Zn", "Zn", "Zn", "Zn", "Zn", "Zn", "Zn", "Zn", "Zn", "Zn", "Zn", "Zn", "Zn", "Zn", "Zn", "Zn", "Zn", "Zn", "Zn", "Zn", "Zn", "Zn", "Zn", "Zn", "Zn", "Zn", "Zn", "Zn", "Zn", "Zn"], "cartesian_positions_angstrom": [[-0.055, 3.921, -15.165], [-2.03, 5.874, -15.1], [2.473, 3.411, -14.817], [-7.045, 6.997, -14.953], [-4.531, 6.423, -14.812], [-3.891, 4.028, -15.122], [-1.972, 1.956, -15.082], [-5.058, 8.969, -15.014], [-2.534, 8.514, -14.949], [0.49, 1.495, -14.858], [-0.009, 6.002, -13.87], [-0.019, 0.048, -12.693], [-4.014, 8.087, -12.71], [0.043, 4.198, -12.278], [-0.027, 7.884, -12.352], [-6.024, 8.032, -11.534], [2.104, 3.978, -11.375], [-2.01, 4.012, -11.338], [-2.094, 8.07, -11.42], [-5.997, 9.976, -9.864], [2.037, 5.999, -9.814], [-6.041, 6.072, -9.886], [-2.041, 6.059, -9.84], [0.033, 2.001, -8.284], [-4.006, 10.029, -8.292], [-0.008, 6.023, -8.304], [-4.046, 6.027, -8.299], [0.001, 4.02, -6.998], [-0.001, -0.003, -6.99], [-0.003, 8.026, -7.003], [-4.009, 8.025, -6.994], [-2.005, 8.022, -5.696], [-6.016, 8.024, -5.694], [2.005, 4.015, -5.695], [-2.008, 4.013, -5.702], [-2.006, 6.018, -4.14], [-2.006, 10.03, -4.14], [2.006, 2.006, -4.14], [2.006, 6.018, -4.14], [0.0, 6.018, -2.588], [-4.012, 6.018, -2.588], [-4.012, 10.03, -2.588], [0.0, 2.006, -2.588], [0.0, 8.024, -1.294], [-4.012, 8.024, -1.294], [0.0, 0.0, -1.294], [0.0, 4.012, -1.294], [-2.006, 8.024, 0.0], [-6.018, 8.024, 0.0], [2.006, 4.012, 0.0], [-2.006, 4.012, 0.0], [-2.006, 6.018, 1.552], [-2.006, 10.03, 1.552], [2.006, 2.006, 1.552], [2.006, 6.018, 1.552], [0.0, 6.018, 3.104], [-4.012, 6.018, 3.104], [-4.012, 10.03, 3.104], [0.0, 2.006, 3.104], [0.0, 8.024, 4.398], [-4.012, 8.024, 4.398], [0.0, 0.0, 4.398], [0.0, 4.012, 4.398], [-2.007, 8.019, 5.705], [-6.018, 8.022, 5.702], [2.008, 4.005, 5.703], [-2.005, 4.012, 5.704], [-2.005, 10.028, 7.26], [-2.003, 2.001, 7.256], [2.012, 2.001, 7.267], [-2.007, 6.014, 7.27], [-4.019, 6.012, 8.828], [-4.004, 10.018, 8.829], [0.008, 6.011, 8.818], [0.001, 2.0, 8.818], [-4.01, 8.014, 10.138], [0.005, 8.013, 10.126], [4.018, 4.007, 10.119], [0.009, 4.005, 10.119], [-1.99, 7.955, 11.469], [-6.017, 8.016, 11.458], [2.013, 4.018, 11.447], [-2.002, 4.047, 11.441], [-5.905, 5.976, 12.582], [-6.064, 10.035, 12.629], [1.825, 6.052, 12.582], [-2.014, 5.98, 12.789], [0.51, 3.472, 14.676], [-2.071, 4.078, 14.628], [-3.919, 5.941, 14.753], [3.074, 3.02, 14.761], [-2.497, 10.486, 14.96], [-1.872, 7.93, 14.566], [-4.449, 8.536, 14.757], [-0.009, 6.059, 14.697], [1.012, 0.976, 14.776], [-1.447, 1.505, 14.935], [-4.044, 10.087, 17.038], [-5.46, 5.513, 17.05], [2.064, 3.894, 16.979], [-0.477, 4.499, 16.833], [-2.968, 4.972, 17.046], [0.077, 1.938, 17.054], [-6.066, 8.12, 16.977], [1.516, 6.503, 16.992], [-0.948, 7.003, 16.975], [-3.464, 7.492, 16.964], [3.037, 2.988, 19.173], [-2.485, 10.529, 19.207], [0.474, 3.592, 19.066], [-1.403, 5.42, 19.119], [-3.972, 6.023, 19.248], [-1.564, 1.559, 19.146], [1.01, 0.964, 19.192], [0.591, 7.453, 19.222], [-2.016, 7.999, 19.154], [-4.519, 8.5, 19.106], [2.047, 4.017, 21.212], [-3.401, 11.443, 21.385], [-0.447, 4.517, 21.288], [-2.95, 5.033, 21.382], [-5.543, 5.564, 21.388], [1.518, 6.51, 21.404], [0.005, 2.015, 21.234], [-1.025, 7.003, 21.319], [-3.61, 7.656, 21.402], [-5.463, 9.43, 21.311]]}}, {"contact_face": "(0001)", "contact_strains_percent": [0.5, -5.5], "area_angstrom2": 96.6, "formula": "Al24In24P54Zn84", "electron_barrier_eV": 1.05, "hole_barrier_eV": 1.18, "interface_energy_J_per_m2": 0.39, "rough_electron_barriers_at_the_semiconductors_upper_and_lower_faces_from_the_field_in_its_middle_eV": [1.16, 0.95], "k_mesh": [4, 4, 1], "largest_force_eV_per_angstrom": 0.072, "relaxation_settled": true, "thickest_mixed_layer_angstrom": 0.0, "contact_atoms": 84, "contact_atoms_over_3.6_angstrom_from_the_semiconductors": 63, "structure_from_the_learned_potential": {"lattice_angstrom": [[4.012, 8.024, 0.0], [-8.024, 8.024, 0.0], [-4.055, 2.042, 37.882]], "species": ["Zn", "Zn", "Zn", "Zn", "Zn", "Zn", "Zn", "Zn", "Zn", "Zn", "Zn", "Zn", "Zn", "Zn", "Zn", "Zn", "Zn", "Zn", "Zn", "Zn", "Zn", "Zn", "Zn", "Zn", "Zn", "P", "P", "P", "P", "P", "P", "In", "In", "In", "In", "In", "In", "P", "P", "P", "P", "P", "P", "Al", "Al", "Al", "Al", "Al", "Al", "P", "P", "P", "P", "P", "P", "In", "In", "In", "In", "In", "In", "P", "P", "P", "P", "P", "P", "Al", "Al", "Al", "Al", "Al", "Al", "P", "P", "P", "P", "P", "P", "In", "In", "In", "In", "In", "In", "P", "P", "P", "P", "P", "P", "Al", "Al", "Al", "Al", "Al", "Al", "P", "P", "P", "P", "P", "P", "In", "In", "In", "In", "In", "In", "P", "P", "P", "P", "P", "P", "Al", "Al", "Al", "Al", "Al", "Al", "P", "P", "P", "P", "P", "P", "Zn", "Zn", "Zn", "Zn", "Zn", "Zn", "Zn", "Zn", "Zn", "Zn", "Zn", "Zn", "Zn", "Zn", "Zn", "Zn", "Zn", "Zn", "Zn", "Zn", "Zn", "Zn", "Zn", "Zn", "Zn", "Zn", "Zn", "Zn", "Zn", "Zn", "Zn", "Zn", "Zn", "Zn", "Zn", "Zn", "Zn", "Zn", "Zn", "Zn", "Zn", "Zn", "Zn", "Zn", "Zn", "Zn", "Zn", "Zn", "Zn", "Zn", "Zn", "Zn", "Zn", "Zn", "Zn", "Zn", "Zn", "Zn", "Zn"], "cartesian_positions_angstrom": [[-3.071, 3.762, -15.488], [-5.04, 8.435, -15.606], [0.29, 7.525, -15.339], [-2.321, 7.992, -15.309], [-0.444, 3.251, -15.339], [-4.321, 12.665, -15.441], [0.45, 0.894, -14.99], [-1.73, 12.203, -15.03], [-1.33, 5.606, -14.775], [-2.694, 14.554, -14.799], [-5.904, 10.761, -14.779], [2.795, 7.026, -14.757], [1.197, 5.139, -14.814], [-4.02, 6.109, -14.833], [1.879, 9.466, -14.709], [-3.37, 10.25, -14.647], [-0.692, 9.89, -14.586], [-2.69, 6.068, -12.718], [-5.346, 6.023, -12.724], [-0.097, 4.12, -12.745], [-3.914, 15.971, -12.632], [-3.91, 8.721, -12.673], [-0.082, 11.408, -12.638], [0.117, 8.493, -12.621], [-4.092, 11.56, -12.614], [-2.075, 3.974, -11.481], [-5.91, 8.079, -11.458], [2.088, 8.03, -11.458], [1.921, 4.016, -11.517], [-1.914, 8.046, -11.469], [-2.081, 12.054, -11.45], [2.001, 6.009, -9.929], [2.035, 9.994, -9.844], [-6.048, 10.106, -9.859], [-1.995, 6.013, -9.811], [-2.003, 10.041, -9.812], [-6.013, 6.051, -9.788], [-4.033, 10.044, -8.303], [-4.046, 14.049, -8.312], [0.02, 10.035, -8.296], [0.033, 6.014, -8.31], [0.004, 2.014, -8.278], [-3.998, 6.024, -8.272], [-4.005, 12.048, -6.998], [0.002, 8.024, -6.999], [4.004, 8.023, -6.994], [0.013, 4.023, -6.988], [0.012, 12.036, -6.982], [-4.013, 8.04, -6.986], [-2.0, 12.035, -5.704], [-6.022, 8.023, -5.702], [2.018, 4.013, -5.7], [2.002, 8.023, -5.7], [-1.993, 4.012, -5.698], [-2.003, 8.025, -5.703], [-2.006, 10.03, -4.14], [-6.018, 6.018, -4.14], [-6.018, 10.03, -4.14], [2.006, 6.018, -4.14], [2.006, 10.03, -4.14], [-2.006, 6.018, -4.14], [0.0, 10.03, -2.588], [-4.012, 6.018, -2.588], [-4.012, 10.03, -2.588], [-4.012, 14.041, -2.588], [0.0, 2.006, -2.588], [0.0, 6.018, -2.588], [0.0, 12.035, -1.294], [-4.012, 8.024, -1.294], [-4.012, 12.035, -1.294], [0.0, 0.0, -1.294], [0.0, 4.012, -1.294], [0.0, 8.024, -1.294], [-2.006, 12.035, 0.0], [-6.018, 8.024, 0.0], [2.006, 4.012, 0.0], [2.006, 8.024, 0.0], [-2.006, 4.012, 0.0], [-2.006, 8.024, 0.0], [-2.006, 10.03, 1.552], [-6.018, 6.018, 1.552], [-6.018, 10.03, 1.552], [2.006, 6.018, 1.552], [2.006, 10.03, 1.552], [-2.006, 6.018, 1.552], [0.0, 10.03, 3.104], [-4.012, 6.018, 3.104], [-4.012, 10.03, 3.104], [-4.012, 14.041, 3.104], [0.0, 2.006, 3.104], [0.0, 6.018, 3.104], [0.0, 12.035, 4.398], [-4.012, 8.024, 4.398], [-4.012, 12.035, 4.398], [0.0, 0.0, 4.398], [0.0, 4.012, 4.398], [0.0, 8.024, 4.398], [-2.004, 12.028, 5.697], [-6.017, 8.018, 5.694], [2.007, 4.004, 5.693], [2.006, 8.017, 5.696], [-2.008, 4.006, 5.696], [-2.005, 8.021, 5.691], [-2.016, 6.015, 7.244], [-2.018, 14.039, 7.246], [2.01, 6.01, 7.245], [-2.018, 10.021, 7.251], [-2.014, 2.002, 7.251], [-6.006, 10.022, 7.25], [-0.004, 6.016, 8.791], [-4.022, 6.047, 8.795], [-0.011, 10.02, 8.808], [0.003, 1.986, 8.795], [-4.018, 13.995, 8.811], [-4.008, 10.005, 8.825], [-0.018, 8.009, 10.109], [-4.047, 4.034, 10.051], [0.072, 4.006, 10.068], [-7.968, 7.987, 10.076], [-4.003, 11.992, 10.139], [-3.992, 8.019, 10.151], [2.035, 7.993, 11.39], [-1.991, 4.056, 11.339], [-6.01, 11.994, 11.45], [-1.989, 7.999, 11.492], [-1.99, 12.015, 11.464], [-6.015, 7.993, 11.44], [-1.173, 2.041, 12.504], [-6.569, 9.989, 12.528], [2.092, 5.987, 12.627], [-1.786, 9.982, 12.693], [-6.196, 5.992, 12.64], [-2.064, 5.986, 12.682], [0.5, 11.198, 12.961], [0.812, 8.611, 13.422], [0.19, 2.159, 14.685], [1.933, 4.047, 14.518], [0.987, 6.48, 14.919], [-3.322, 4.974, 14.868], [-4.189, 7.393, 14.671], [-2.654, 9.294, 15.151], [-1.06, 11.155, 14.943], [-4.434, 13.963, 14.798], [-3.634, 11.651, 15.652], [-0.618, 4.539, 15.212], [-6.807, 7.855, 14.403], [-5.227, 9.714, 15.157], [-1.653, 6.913, 15.065], [2.858, 8.228, 15.757], [-1.905, 13.579, 15.151], [-2.305, 2.543, 15.086], [-0.037, 8.745, 15.787], [-0.964, 2.34, 17.318], [-2.058, 4.742, 17.492], [-3.108, 7.115, 17.966], [-0.623, 13.222, 17.366], [-5.576, 7.614, 17.196], [-6.462, 9.992, 17.52], [0.565, 4.31, 18.087], [-0.313, 6.602, 17.383], [-1.367, 8.954, 17.939], [-3.916, 9.57, 17.521], [-4.878, 11.898, 18.29], [2.266, 6.165, 17.316], [1.314, 8.547, 18.269], [0.295, 10.818, 17.371], [-2.214, 11.404, 18.274], [-3.238, 13.703, 17.4], [4.022, 8.048, 18.244], [2.637, 8.37, 20.649], [1.681, 10.793, 19.737], [-3.263, 5.16, 19.947], [-0.834, 11.302, 20.6], [-1.826, 13.628, 19.828], [-6.765, 7.924, 20.636], [0.31, 2.263, 19.88], [-0.691, 4.598, 20.642], [-1.551, 7.016, 20.041], [-4.192, 7.468, 20.67], [-5.137, 9.835, 20.019], [1.937, 4.19, 20.849], [0.997, 6.439, 19.868], [0.066, 8.891, 20.709], [-2.557, 9.416, 20.15], [-3.494, 11.76, 20.782], [-4.439, 14.046, 19.913]]}, "structure_relaxed_in_r2scan": {"lattice_angstrom": [[4.012, 8.024, 0.0], [-8.024, 8.024, 0.0], [-4.083, 2.111, 37.973]], "species": ["Zn", "Zn", "Zn", "Zn", "Zn", "Zn", "Zn", "Zn", "Zn", "Zn", "Zn", "Zn", "Zn", "Zn", "Zn", "Zn", "Zn", "Zn", "Zn", "Zn", "Zn", "Zn", "Zn", "Zn", "Zn", "P", "P", "P", "P", "P", "P", "In", "In", "In", "In", "In", "In", "P", "P", "P", "P", "P", "P", "Al", "Al", "Al", "Al", "Al", "Al", "P", "P", "P", "P", "P", "P", "In", "In", "In", "In", "In", "In", "P", "P", "P", "P", "P", "P", "Al", "Al", "Al", "Al", "Al", "Al", "P", "P", "P", "P", "P", "P", "In", "In", "In", "In", "In", "In", "P", "P", "P", "P", "P", "P", "Al", "Al", "Al", "Al", "Al", "Al", "P", "P", "P", "P", "P", "P", "In", "In", "In", "In", "In", "In", "P", "P", "P", "P", "P", "P", "Al", "Al", "Al", "Al", "Al", "Al", "P", "P", "P", "P", "P", "P", "Zn", "Zn", "Zn", "Zn", "Zn", "Zn", "Zn", "Zn", "Zn", "Zn", "Zn", "Zn", "Zn", "Zn", "Zn", "Zn", "Zn", "Zn", "Zn", "Zn", "Zn", "Zn", "Zn", "Zn", "Zn", "Zn", "Zn", "Zn", "Zn", "Zn", "Zn", "Zn", "Zn", "Zn", "Zn", "Zn", "Zn", "Zn", "Zn", "Zn", "Zn", "Zn", "Zn", "Zn", "Zn", "Zn", "Zn", "Zn", "Zn", "Zn", "Zn", "Zn", "Zn", "Zn", "Zn", "Zn", "Zn", "Zn", "Zn"], "cartesian_positions_angstrom": [[-3.048, 3.734, -15.48], [-5.001, 8.43, -15.513], [0.293, 7.538, -15.304], [-2.314, 8.005, -15.291], [-0.409, 3.257, -15.39], [-4.306, 12.671, -15.338], [0.458, 0.89, -15.011], [-1.689, 12.181, -15.217], [-1.297, 5.604, -14.761], [-2.662, 14.551, -14.822], [-5.913, 10.774, -14.871], [2.8, 7.024, -14.742], [1.201, 5.148, -14.811], [-3.986, 6.089, -14.857], [1.929, 9.46, -14.782], [-3.354, 10.274, -14.633], [-0.659, 9.897, -14.58], [-2.656, 6.043, -12.717], [-5.328, 5.98, -12.743], [-0.149, 4.257, -12.72], [-3.926, 15.948, -12.631], [-3.92, 8.719, -12.66], [-0.069, 11.398, -12.603], [0.067, 8.525, -12.569], [-4.103, 11.58, -12.599], [-2.082, 3.963, -11.426], [-5.92, 8.062, -11.47], [2.067, 8.024, -11.475], [1.891, 4.013, -11.536], [-1.946, 8.034, -11.447], [-2.091, 12.055, -11.448], [1.992, 6.0, -9.941], [2.036, 9.963, -9.835], [-6.064, 10.105, -9.877], [-2.005, 6.004, -9.792], [-2.01, 10.038, -9.81], [-6.022, 6.046, -9.795], [-4.045, 10.045, -8.307], [-4.054, 14.051, -8.312], [0.012, 10.026, -8.288], [0.031, 6.012, -8.3], [0.006, 2.006, -8.268], [-4.015, 6.023, -8.261], [-4.012, 12.048, -7.003], [-0.006, 8.017, -6.996], [4.001, 8.018, -6.99], [0.007, 4.019, -6.988], [0.003, 12.03, -6.98], [-4.022, 8.041, -6.987], [-2.01, 12.036, -5.697], [-6.027, 8.023, -5.694], [2.013, 4.014, -5.694], [1.997, 8.024, -5.694], [-2.001, 4.012, -5.693], [-2.012, 8.025, -5.698], [-2.006, 10.03, -4.14], [-6.018, 6.018, -4.14], [-6.018, 10.03, -4.14], [2.006, 6.018, -4.14], [2.006, 10.03, -4.14], [-2.006, 6.018, -4.14], [0.0, 10.03, -2.588], [-4.012, 6.018, -2.588], [-4.012, 10.03, -2.588], [-4.012, 14.041, -2.588], [0.0, 2.006, -2.588], [0.0, 6.018, -2.588], [0.0, 12.035, -1.294], [-4.012, 8.024, -1.294], [-4.012, 12.035, -1.294], [0.0, 0.0, -1.294], [0.0, 4.012, -1.294], [0.0, 8.024, -1.294], [-2.006, 12.035, 0.0], [-6.018, 8.024, 0.0], [2.006, 4.012, 0.0], [2.006, 8.024, 0.0], [-2.006, 4.012, 0.0], [-2.006, 8.024, 0.0], [-2.006, 10.03, 1.552], [-6.018, 6.018, 1.552], [-6.018, 10.03, 1.552], [2.006, 6.018, 1.552], [2.006, 10.03, 1.552], [-2.006, 6.018, 1.552], [0.0, 10.03, 3.104], [-4.012, 6.018, 3.104], [-4.012, 10.03, 3.104], [-4.012, 14.041, 3.104], [0.0, 2.006, 3.104], [0.0, 6.018, 3.104], [0.0, 12.035, 4.398], [-4.012, 8.024, 4.398], [-4.012, 12.035, 4.398], [0.0, 0.0, 4.398], [0.0, 4.012, 4.398], [0.0, 8.024, 4.398], [-2.007, 12.025, 5.692], [-6.019, 8.019, 5.689], [2.007, 4.003, 5.69], [2.006, 8.023, 5.694], [-2.007, 4.006, 5.695], [-2.006, 8.02, 5.692], [-2.012, 6.014, 7.246], [-2.018, 14.034, 7.239], [2.012, 6.011, 7.238], [-2.016, 10.02, 7.253], [-2.009, 2.003, 7.254], [-6.009, 10.021, 7.247], [0.004, 6.008, 8.784], [-4.025, 6.039, 8.785], [-0.01, 10.018, 8.801], [0.007, 1.992, 8.794], [-4.016, 14.0, 8.795], [-4.014, 10.009, 8.816], [-0.019, 8.004, 10.091], [-4.056, 4.03, 10.043], [0.071, 4.007, 10.078], [-7.97, 7.988, 10.066], [-4.003, 12.0, 10.127], [-4.008, 8.015, 10.133], [2.034, 8.001, 11.369], [-2.001, 4.031, 11.331], [-6.005, 12.016, 11.447], [-2.002, 7.985, 11.442], [-1.997, 12.012, 11.449], [-6.028, 8.005, 11.429], [-1.158, 2.009, 12.496], [-6.535, 10.006, 12.53], [2.087, 6.018, 12.612], [-1.71, 9.965, 12.621], [-6.189, 5.992, 12.605], [-2.03, 5.975, 12.625], [0.519, 11.18, 12.981], [0.781, 8.617, 13.402], [0.182, 2.168, 14.689], [1.937, 4.05, 14.457], [0.989, 6.496, 14.931], [-3.316, 4.981, 14.862], [-4.207, 7.394, 14.622], [-2.649, 9.285, 15.067], [-1.039, 11.135, 14.972], [-4.439, 13.96, 14.836], [-3.615, 11.638, 15.556], [-0.615, 4.551, 15.138], [-6.839, 7.853, 14.382], [-5.229, 9.711, 15.123], [-1.662, 6.911, 15.016], [2.842, 8.233, 15.738], [-1.875, 13.572, 15.129], [-2.309, 2.536, 15.123], [-0.075, 8.763, 15.787], [-0.965, 2.351, 17.36], [-2.057, 4.761, 17.43], [-3.114, 7.135, 18.011], [-0.608, 13.246, 17.411], [-5.588, 7.639, 17.121], [-6.43, 10.006, 17.562], [0.556, 4.326, 18.19], [-0.34, 6.633, 17.401], [-1.359, 8.965, 18.004], [-3.893, 9.58, 17.505], [-4.823, 11.9, 18.267], [2.259, 6.189, 17.326], [1.316, 8.548, 18.312], [0.29, 10.814, 17.411], [-2.186, 11.398, 18.286], [-3.22, 13.71, 17.379], [4.03, 8.063, 18.269], [2.64, 8.381, 20.695], [1.682, 10.778, 19.784], [-3.241, 5.166, 19.949], [-0.819, 11.318, 20.614], [-1.825, 13.63, 19.824], [-6.753, 7.902, 20.678], [0.284, 2.245, 19.935], [-0.697, 4.6, 20.711], [-1.546, 7.028, 20.1], [-4.191, 7.466, 20.766], [-5.121, 9.808, 20.021], [1.922, 4.162, 20.794], [0.982, 6.457, 19.932], [0.06, 8.898, 20.786], [-2.55, 9.429, 20.227], [-3.503, 11.776, 20.83], [-4.43, 14.034, 19.908]]}}, {"contact_face": "(0001)", "contact_strains_percent": [5.8, 1.8], "area_angstrom2": 96.6, "formula": "Al24In24P55Zn90", "electron_barrier_eV": 1.06, "hole_barrier_eV": 1.17, "interface_energy_J_per_m2": 0.46, "rough_electron_barriers_at_the_semiconductors_upper_and_lower_faces_from_the_field_in_its_middle_eV": [1.17, 0.96], "k_mesh": [4, 2, 1], "largest_force_eV_per_angstrom": 0.061, "relaxation_settled": true, "thickest_mixed_layer_angstrom": 1.7, "contact_atoms": 90, "contact_atoms_over_3.6_angstrom_from_the_semiconductors": 64, "structure_from_the_learned_potential": {"lattice_angstrom": [[-8.024, 0.0, 0.0], [-4.012, -12.035, 0.0], [1.324, 1.691, 38.748]], "species": ["Zn", "Zn", "Zn", "Zn", "Zn", "Zn", "Zn", "Zn", "Zn", "Zn", "Zn", "Zn", "Zn", "Zn", "Zn", "P", "Zn", "Zn", "Zn", "Zn", "Zn", "Zn", "Zn", "Zn", "P", "P", "P", "P", "P", "P", "In", "In", "In", "In", "In", "In", "P", "P", "P", "P", "P", "P", "Al", "Al", "Al", "Al", "Al", "Al", "P", "P", "P", "P", "P", "P", "In", "In", "In", "In", "In", "In", "P", "P", "P", "P", "P", "P", "Al", "Al", "Al", "Al", "Al", "Al", "P", "P", "P", "P", "P", "P", "In", "In", "In", "In", "In", "In", "P", "P", "P", "P", "P", "P", "Al", "Al", "Al", "Al", "Al", "Al", "P", "P", "P", "P", "P", "P", "In", "In", "In", "In", "In", "In", "P", "P", "P", "P", "P", "P", "Al", "Al", "Al", "Al", "Al", "Al", "P", "P", "P", "P", "P", "P", "Zn", "Zn", "Zn", "Zn", "Zn", "Zn", "Zn", "Zn", "Zn", "Zn", "Zn", "Zn", "Zn", "Zn", "Zn", "Zn", "Zn", "Zn", "Zn", "Zn", "Zn", "Zn", "Zn", "Zn", "Zn", "Zn", "Zn", "Zn", "Zn", "Zn", "Zn", "Zn", "Zn", "Zn", "Zn", "Zn", "Zn", "Zn", "Zn", "Zn", "Zn", "Zn", "Zn", "Zn", "Zn", "Zn", "Zn", "Zn", "Zn", "Zn", "Zn", "Zn", "Zn", "Zn", "Zn", "Zn", "Zn", "Zn", "Zn", "Zn", "Zn", "Zn", "Zn", "Zn", "Zn", "Zn", "Zn"], "cartesian_positions_angstrom": [[-3.978, -3.629, -15.193], [-3.978, -8.018, -15.11], [-1.335, -3.575, -15.06], [-6.637, -7.994, -15.085], [-9.344, -8.008, -15.093], [-6.627, -3.569, -15.028], [-5.677, -10.939, -15.045], [-10.25, -10.951, -14.951], [-7.999, -1.145, -15.076], [-2.706, -1.308, -15.067], [-5.261, -1.324, -15.052], [-7.966, -10.127, -14.772], [-2.653, -5.838, -14.808], [-5.296, -5.834, -14.798], [-7.992, -5.764, -14.796], [-3.982, -10.053, -13.798], [-8.019, -11.966, -13.015], [-1.34, -1.756, -12.974], [-6.658, -1.761, -12.961], [-8.004, -8.06, -12.837], [-8.026, -4.172, -12.729], [-4.015, -4.254, -12.696], [-3.994, -8.17, -12.364], [-4.002, -11.645, -12.082], [-2.01, -3.956, -11.505], [-6.017, -3.959, -11.5], [-9.918, -7.96, -11.462], [-6.095, -7.961, -11.462], [-2.176, -0.04, -11.378], [-5.832, -0.044, -11.364], [-9.978, -9.945, -9.872], [-6.065, -9.947, -9.874], [-9.991, -5.984, -9.878], [-6.051, -5.987, -9.875], [-2.051, -2.028, -9.777], [-5.978, -2.034, -9.768], [-4.01, -10.023, -8.359], [-4.008, -6.001, -8.346], [-8.027, -2.002, -8.284], [-8.02, -10.026, -8.269], [-8.021, -5.98, -8.283], [-4.011, -2.036, -8.201], [-4.008, -8.016, -7.034], [-4.009, -12.01, -7.015], [-8.019, -8.002, -6.989], [-8.021, -3.998, -6.974], [-4.008, -4.051, -6.964], [-8.02, -12.027, -6.967], [-10.035, -8.022, -5.71], [-2.0, -4.018, -5.684], [-6.004, -8.021, -5.71], [-6.017, -4.017, -5.685], [-10.037, -12.031, -5.698], [-6.004, -12.031, -5.698], [-10.03, -10.03, -4.14], [-2.006, -6.018, -4.14], [-6.018, -10.03, -4.14], [-6.018, -6.018, -4.14], [-6.018, -2.006, -4.14], [-2.006, -2.006, -4.14], [-8.024, -10.03, -2.588], [-8.024, -6.018, -2.588], [-4.012, -10.03, -2.588], [-4.012, -6.018, -2.588], [-4.012, -2.006, -2.588], [-8.024, -2.006, -2.588], [-8.024, -8.024, -1.294], [-8.024, -4.012, -1.294], [-4.012, -8.024, -1.294], [-4.012, -4.012, -1.294], [-8.024, -12.035, -1.294], [0.0, 0.0, -1.294], [-10.03, -8.024, 0.0], [-2.006, -4.012, 0.0], [-6.018, -8.024, 0.0], [-6.018, -4.012, 0.0], [-10.03, -12.035, 0.0], [-6.018, -12.035, 0.0], [-10.03, -10.03, 1.552], [-2.006, -6.018, 1.552], [-6.018, -10.03, 1.552], [-6.018, -6.018, 1.552], [-6.018, -2.006, 1.552], [-2.006, -2.006, 1.552], [-8.024, -10.03, 3.104], [-8.024, -6.018, 3.104], [-4.012, -10.03, 3.104], [-4.012, -6.018, 3.104], [-4.012, -2.006, 3.104], [-8.024, -2.006, 3.104], [-8.024, -8.024, 4.398], [-8.024, -4.012, 4.398], [-4.012, -8.024, 4.398], [-4.012, -4.012, 4.398], [-8.024, -12.035, 4.398], [0.0, 0.0, 4.398], [-10.029, -8.037, 5.69], [-2.007, -4.012, 5.695], [-6.018, -8.036, 5.69], [-6.016, -4.011, 5.695], [-10.024, -12.043, 5.695], [-6.023, -12.042, 5.695], [-2.014, -6.027, 7.236], [-6.018, -6.026, 7.235], [-10.022, -10.038, 7.251], [-6.032, -10.037, 7.251], [-2.022, -2.008, 7.262], [-6.008, -2.007, 7.263], [-4.015, -10.05, 8.785], [-8.026, -1.998, 8.787], [-8.026, -6.035, 8.782], [-4.016, -6.021, 8.795], [-8.027, -10.046, 8.835], [-4.014, -2.026, 8.842], [-4.014, -8.041, 10.038], [-8.024, -4.013, 10.058], [-8.024, -0.004, 10.111], [-8.021, -8.021, 10.093], [-4.011, -0.021, 10.157], [-4.012, -4.044, 10.144], [-1.964, -4.061, 11.4], [-6.062, -4.059, 11.403], [-6.038, -0.016, 11.447], [-1.984, -0.015, 11.451], [-5.998, -8.057, 11.455], [-10.052, -8.054, 11.452], [-6.202, -2.052, 12.588], [-1.82, -2.057, 12.585], [-9.631, -6.002, 12.658], [-6.407, -6.009, 12.653], [-6.015, -10.086, 12.717], [-10.05, -10.086, 12.709], [-4.001, -7.519, 12.983], [-8.015, -6.635, 14.664], [-8.02, -1.769, 14.645], [-9.387, -4.072, 14.602], [-6.64, -4.071, 14.554], [-4.006, -9.237, 14.821], [-8.015, -11.437, 14.826], [-10.685, -11.498, 14.896], [-5.346, -11.495, 14.904], [-4.007, -4.071, 14.862], [-6.706, -9.068, 14.968], [-2.701, -1.74, 14.956], [-9.316, -9.069, 14.947], [-5.304, -1.752, 14.967], [-2.668, -6.493, 14.961], [-5.323, -6.497, 14.957], [-3.996, -1.052, 17.185], [-6.692, -1.068, 17.119], [-5.354, -3.44, 17.109], [-1.298, -1.07, 17.117], [-7.999, -3.466, 16.89], [-6.708, -5.84, 17.065], [-2.629, -3.444, 17.083], [-9.298, -5.826, 17.081], [-8.008, -8.264, 17.115], [-4.002, -5.801, 17.109], [-10.693, -8.272, 17.042], [-9.336, -10.705, 17.179], [-5.334, -8.268, 17.079], [-3.992, -10.678, 17.129], [-6.679, -10.685, 17.197], [-8.004, -11.434, 19.365], [-10.678, -11.442, 19.36], [-5.352, -1.844, 19.34], [-5.329, -11.437, 19.345], [-7.994, -1.843, 19.293], [-6.691, -4.217, 19.209], [-2.649, -1.826, 19.307], [-9.323, -4.216, 19.232], [-8.012, -6.66, 19.275], [-4.002, -4.222, 19.275], [-2.656, -6.655, 19.213], [-9.342, -9.029, 19.317], [-5.33, -6.658, 19.266], [-4.002, -9.03, 19.274], [-6.67, -9.036, 19.398], [-4.005, -1.103, 21.454], [-6.664, -1.092, 21.523], [-5.331, -3.509, 21.519], [-1.296, -1.106, 21.444], [-7.995, -3.508, 21.465], [-6.667, -5.779, 21.382], [-2.648, -3.527, 21.419], [-9.362, -5.858, 21.427], [-8.01, -8.171, 21.592], [-3.98, -5.863, 21.432], [-10.692, -8.241, 21.475], [-9.331, -10.62, 21.559], [-5.342, -8.168, 21.566], [-3.996, -10.639, 21.517], [-6.665, -10.626, 21.588]]}, "structure_relaxed_in_r2scan": {"lattice_angstrom": [[-8.024, 0.0, 0.0], [-4.012, -12.035, 0.0], [1.299, 1.699, 38.732]], "species": ["Zn", "Zn", "Zn", "Zn", "Zn", "Zn", "Zn", "Zn", "Zn", "Zn", "Zn", "Zn", "Zn", "Zn", "Zn", "P", "Zn", "Zn", "Zn", "Zn", "Zn", "Zn", "Zn", "Zn", "P", "P", "P", "P", "P", "P", "In", "In", "In", "In", "In", "In", "P", "P", "P", "P", "P", "P", "Al", "Al", "Al", "Al", "Al", "Al", "P", "P", "P", "P", "P", "P", "In", "In", "In", "In", "In", "In", "P", "P", "P", "P", "P", "P", "Al", "Al", "Al", "Al", "Al", "Al", "P", "P", "P", "P", "P", "P", "In", "In", "In", "In", "In", "In", "P", "P", "P", "P", "P", "P", "Al", "Al", "Al", "Al", "Al", "Al", "P", "P", "P", "P", "P", "P", "In", "In", "In", "In", "In", "In", "P", "P", "P", "P", "P", "P", "Al", "Al", "Al", "Al", "Al", "Al", "P", "P", "P", "P", "P", "P", "Zn", "Zn", "Zn", "Zn", "Zn", "Zn", "Zn", "Zn", "Zn", "Zn", "Zn", "Zn", "Zn", "Zn", "Zn", "Zn", "Zn", "Zn", "Zn", "Zn", "Zn", "Zn", "Zn", "Zn", "Zn", "Zn", "Zn", "Zn", "Zn", "Zn", "Zn", "Zn", "Zn", "Zn", "Zn", "Zn", "Zn", "Zn", "Zn", "Zn", "Zn", "Zn", "Zn", "Zn", "Zn", "Zn", "Zn", "Zn", "Zn", "Zn", "Zn", "Zn", "Zn", "Zn", "Zn", "Zn", "Zn", "Zn", "Zn", "Zn", "Zn", "Zn", "Zn", "Zn", "Zn", "Zn", "Zn"], "cartesian_positions_angstrom": [[-3.964, -3.588, -15.165], [-3.97, -7.987, -15.058], [-1.313, -3.583, -15.111], [-6.609, -7.97, -15.057], [-9.359, -8.007, -15.066], [-6.633, -3.573, -15.095], [-5.704, -10.946, -15.042], [-10.234, -10.934, -14.998], [-7.994, -1.174, -15.067], [-2.692, -1.285, -15.084], [-5.259, -1.295, -15.057], [-7.963, -10.093, -14.718], [-2.635, -5.814, -14.889], [-5.294, -5.8, -14.846], [-7.983, -5.772, -14.793], [-3.975, -10.074, -13.841], [-8.019, -11.966, -12.992], [-1.377, -1.809, -12.971], [-6.622, -1.819, -12.96], [-8.024, -8.118, -12.818], [-8.028, -4.167, -12.749], [-4.022, -4.233, -12.707], [-4.005, -8.236, -12.343], [-4.006, -11.663, -12.103], [-2.016, -3.956, -11.516], [-6.021, -3.958, -11.505], [-9.935, -7.972, -11.458], [-6.106, -7.975, -11.469], [-2.175, -0.038, -11.375], [-5.842, -0.042, -11.363], [-9.983, -9.947, -9.867], [-6.066, -9.948, -9.871], [-9.989, -5.996, -9.884], [-6.053, -6.004, -9.885], [-2.054, -2.032, -9.788], [-5.978, -2.034, -9.778], [-4.014, -10.025, -8.352], [-4.01, -6.004, -8.352], [-8.03, -2.006, -8.294], [-8.023, -10.029, -8.267], [-8.021, -5.984, -8.289], [-4.012, -2.038, -8.212], [-4.011, -8.018, -7.036], [-4.013, -12.017, -7.017], [-8.022, -8.005, -6.992], [-8.023, -4.0, -6.978], [-4.011, -4.053, -6.97], [-8.024, -12.033, -6.969], [-10.038, -8.02, -5.706], [-2.003, -4.016, -5.684], [-6.007, -8.019, -5.706], [-6.019, -4.015, -5.684], [-10.041, -12.032, -5.697], [-6.008, -12.032, -5.696], [-10.03, -10.03, -4.14], [-2.006, -6.018, -4.14], [-6.018, -10.03, -4.14], [-6.018, -6.018, -4.14], [-6.018, -2.006, -4.14], [-2.006, -2.006, -4.14], [-8.024, -10.03, -2.588], [-8.024, -6.018, -2.588], [-4.012, -10.03, -2.588], [-4.012, -6.018, -2.588], [-4.012, -2.006, -2.588], [-8.024, -2.006, -2.588], [-8.024, -8.024, -1.294], [-8.024, -4.012, -1.294], [-4.012, -8.024, -1.294], [-4.012, -4.012, -1.294], [-8.024, -12.035, -1.294], [0.0, 0.0, -1.294], [-10.03, -8.024, 0.0], [-2.006, -4.012, 0.0], [-6.018, -8.024, 0.0], [-6.018, -4.012, 0.0], [-10.03, -12.035, 0.0], [-6.018, -12.035, 0.0], [-10.03, -10.03, 1.552], [-2.006, -6.018, 1.552], [-6.018, -10.03, 1.552], [-6.018, -6.018, 1.552], [-6.018, -2.006, 1.552], [-2.006, -2.006, 1.552], [-8.024, -10.03, 3.104], [-8.024, -6.018, 3.104], [-4.012, -10.03, 3.104], [-4.012, -6.018, 3.104], [-4.012, -2.006, 3.104], [-8.024, -2.006, 3.104], [-8.024, -8.024, 4.398], [-8.024, -4.012, 4.398], [-4.012, -8.024, 4.398], [-4.012, -4.012, 4.398], [-8.024, -12.035, 4.398], [0.0, 0.0, 4.398], [-10.028, -8.031, 5.694], [-2.007, -4.007, 5.699], [-6.018, -8.03, 5.695], [-6.015, -4.007, 5.699], [-10.023, -12.046, 5.699], [-6.022, -12.045, 5.699], [-2.007, -6.021, 7.239], [-6.011, -6.02, 7.24], [-10.013, -10.038, 7.248], [-6.027, -10.038, 7.25], [-2.018, -2.009, 7.272], [-6.0, -2.008, 7.273], [-4.006, -10.051, 8.777], [-8.021, -1.998, 8.792], [-8.021, -6.028, 8.784], [-4.008, -6.001, 8.798], [-8.02, -10.05, 8.829], [-4.008, -2.02, 8.855], [-4.005, -8.034, 10.012], [-8.016, -4.012, 10.073], [-8.019, 0.001, 10.112], [-8.016, -8.021, 10.073], [-4.01, -0.013, 10.171], [-4.005, -4.033, 10.17], [-1.949, -4.052, 11.429], [-6.055, -4.057, 11.429], [-6.042, -0.006, 11.456], [-1.974, 0.003, 11.456], [-5.985, -8.055, 11.43], [-10.043, -8.052, 11.432], [-6.257, -2.041, 12.584], [-1.8, -2.033, 12.58], [-9.647, -6.011, 12.661], [-6.409, -6.018, 12.654], [-5.938, -10.058, 12.706], [-10.152, -10.065, 12.7], [-4.0, -7.546, 12.957], [-8.0, -6.595, 14.669], [-8.009, -1.76, 14.676], [-9.374, -4.091, 14.678], [-6.634, -4.053, 14.653], [-3.996, -9.213, 14.798], [-8.005, -11.443, 14.863], [-10.675, -11.478, 14.889], [-5.332, -11.488, 14.888], [-3.999, -4.112, 14.906], [-6.712, -9.065, 14.947], [-2.702, -1.741, 14.946], [-9.302, -9.059, 14.928], [-5.277, -1.739, 14.941], [-2.67, -6.537, 14.955], [-5.331, -6.535, 14.966], [-3.991, -1.065, 17.186], [-6.685, -1.052, 17.108], [-5.372, -3.43, 17.081], [-1.305, -1.061, 17.102], [-8.01, -3.426, 16.958], [-6.707, -5.826, 17.075], [-2.638, -3.42, 17.076], [-9.308, -5.824, 17.068], [-8.011, -8.251, 17.089], [-3.993, -5.819, 17.098], [-10.696, -8.292, 17.014], [-9.349, -10.707, 17.146], [-5.335, -8.292, 17.045], [-3.991, -10.679, 17.11], [-6.684, -10.695, 17.156], [-8.015, -11.42, 19.344], [-10.687, -11.435, 19.367], [-5.351, -1.854, 19.314], [-5.331, -11.421, 19.334], [-7.999, -1.844, 19.295], [-6.682, -4.213, 19.253], [-2.649, -1.833, 19.321], [-9.333, -4.214, 19.254], [-8.008, -6.662, 19.272], [-3.99, -4.222, 19.241], [-2.659, -6.645, 19.236], [-9.358, -9.015, 19.303], [-5.334, -6.654, 19.261], [-3.997, -9.025, 19.265], [-6.674, -9.034, 19.375], [-4.019, -1.088, 21.447], [-6.681, -1.113, 21.503], [-5.328, -3.532, 21.502], [-1.306, -1.089, 21.429], [-8.01, -3.539, 21.487], [-6.671, -5.815, 21.412], [-2.664, -3.529, 21.472], [-9.362, -5.876, 21.432], [-7.992, -8.177, 21.574], [-3.996, -5.873, 21.438], [-10.706, -8.238, 21.526], [-9.344, -10.62, 21.556], [-5.362, -8.184, 21.555], [-4.018, -10.613, 21.524], [-6.677, -10.641, 21.544]]}}, {"contact_face": "(0001)", "contact_strains_percent": [5.2, -4.1], "area_angstrom2": 96.6, "formula": "Al24In24P54Zn79", "electron_barrier_eV": 0.97, "hole_barrier_eV": 1.26, "interface_energy_J_per_m2": 0.4, "rough_electron_barriers_at_the_semiconductors_upper_and_lower_faces_from_the_field_in_its_middle_eV": [1.04, 0.91], "k_mesh": [4, 4, 1], "largest_force_eV_per_angstrom": 0.069, "relaxation_settled": true, "thickest_mixed_layer_angstrom": 0.0, "contact_atoms": 79, "contact_atoms_over_3.6_angstrom_from_the_semiconductors": 60, "structure_from_the_learned_potential": {"lattice_angstrom": [[4.012, 8.024, 0.0], [-8.024, 8.024, 0.0], [4.752, -1.977, 36.821]], "species": ["Zn", "Zn", "Zn", "Zn", "Zn", "Zn", "Zn", "Zn", "Zn", "Zn", "Zn", "Zn", "Zn", "Zn", "Zn", "Zn", "Zn", "Zn", "Zn", "Zn", "Zn", "Zn", "Zn", "Zn", "P", "P", "P", "P", "P", "P", "In", "In", "In", "In", "In", "In", "P", "P", "P", "P", "P", "P", "Al", "Al", "Al", "Al", "Al", "Al", "P", "P", "P", "P", "P", "P", "In", "In", "In", "In", "In", "In", "P", "P", "P", "P", "P", "P", "Al", "Al", "Al", "Al", "Al", "Al", "P", "P", "P", "P", "P", "P", "In", "In", "In", "In", "In", "In", "P", "P", "P", "P", "P", "P", "Al", "Al", "Al", "Al", "Al", "Al", "P", "P", "P", "P", "P", "P", "In", "In", "In", "In", "In", "In", "P", "P", "P", "P", "P", "P", "Al", "Al", "Al", "Al", "Al", "Al", "P", "P", "P", "P", "P", "P", "Zn", "Zn", "Zn", "Zn", "Zn", "Zn", "Zn", "Zn", "Zn", "Zn", "Zn", "Zn", "Zn", "Zn", "Zn", "Zn", "Zn", "Zn", "Zn", "Zn", "Zn", "Zn", "Zn", "Zn", "Zn", "Zn", "Zn", "Zn", "Zn", "Zn", "Zn", "Zn", "Zn", "Zn", "Zn", "Zn", "Zn", "Zn", "Zn", "Zn", "Zn", "Zn", "Zn", "Zn", "Zn", "Zn", "Zn", "Zn", "Zn", "Zn", "Zn", "Zn", "Zn", "Zn", "Zn"], "cartesian_positions_angstrom": [[-5.281, 6.488, -15.08], [-3.01, 7.962, -15.148], [-0.321, 4.486, -15.031], [-2.932, 5.439, -15.063], [-1.186, 11.971, -15.087], [-0.461, 7.042, -15.016], [-5.611, 8.981, -14.827], [1.933, 5.981, -14.962], [1.415, 10.981, -14.964], [-3.71, 12.957, -14.941], [1.709, 8.505, -14.812], [-3.855, 15.515, -14.956], [-0.854, 9.526, -14.76], [-5.926, 11.504, -14.59], [-3.367, 10.416, -14.69], [-0.149, 1.986, -14.528], [-1.539, 5.933, -13.01], [-2.623, 14.159, -12.946], [0.029, 11.909, -12.814], [0.066, 8.215, -12.674], [-4.024, 8.326, -12.777], [0.05, 3.539, -12.537], [-4.07, 11.81, -12.604], [-0.001, 0.508, -12.51], [-2.015, 8.008, -11.538], [-1.972, 12.077, -11.519], [-5.964, 8.007, -11.446], [-2.026, 4.048, -11.478], [2.011, 8.077, -11.424], [-6.016, 11.992, -11.377], [2.006, 6.04, -9.898], [-2.003, 10.04, -9.901], [1.991, 10.034, -9.826], [-6.018, 10.032, -9.791], [-2.017, 6.052, -9.82], [-5.993, 6.0, -9.798], [-4.025, 14.046, -8.309], [0.016, 6.03, -8.311], [-3.981, 10.016, -8.297], [-0.024, 10.054, -8.302], [-0.014, 2.01, -8.276], [-3.999, 6.023, -8.26], [-4.009, 12.041, -7.004], [-4.016, 16.045, -6.99], [0.007, 4.028, -6.995], [0.004, 8.032, -7.004], [-3.998, 8.032, -6.972], [-4.013, 4.015, -6.974], [-2.01, 12.037, -5.697], [-6.016, 8.025, -5.701], [2.013, 4.011, -5.704], [2.003, 8.023, -5.701], [-1.999, 4.011, -5.699], [-1.991, 8.023, -5.695], [-2.006, 10.03, -4.14], [-6.018, 6.018, -4.14], [-6.018, 10.03, -4.14], [2.006, 6.018, -4.14], [2.006, 10.03, -4.14], [-2.006, 6.018, -4.14], [0.0, 10.03, -2.588], [-4.012, 6.018, -2.588], [-4.012, 10.03, -2.588], [-4.012, 14.041, -2.588], [0.0, 2.006, -2.588], [0.0, 6.018, -2.588], [0.0, 12.035, -1.294], [-4.012, 8.024, -1.294], [-4.012, 12.035, -1.294], [0.0, 0.0, -1.294], [0.0, 4.012, -1.294], [0.0, 8.024, -1.294], [-2.006, 12.035, 0.0], [-6.018, 8.024, 0.0], [2.006, 4.012, 0.0], [2.006, 8.024, 0.0], [-2.006, 4.012, 0.0], [-2.006, 8.024, 0.0], [-2.006, 10.03, 1.552], [-6.018, 6.018, 1.552], [-6.018, 10.03, 1.552], [2.006, 6.018, 1.552], [2.006, 10.03, 1.552], [-2.006, 6.018, 1.552], [0.0, 10.03, 3.104], [-4.012, 6.018, 3.104], [-4.012, 10.03, 3.104], [-4.012, 14.041, 3.104], [0.0, 2.006, 3.104], [0.0, 6.018, 3.104], [0.0, 12.035, 4.398], [-4.012, 8.024, 4.398], [-4.012, 12.035, 4.398], [0.0, 0.0, 4.398], [0.0, 4.012, 4.398], [0.0, 8.024, 4.398], [-2.005, 12.029, 5.699], [-6.015, 8.012, 5.694], [2.005, 4.005, 5.694], [2.005, 8.017, 5.684], [-2.005, 4.005, 5.694], [-2.006, 8.022, 5.695], [-2.01, 6.015, 7.241], [-6.017, 10.018, 7.241], [2.004, 6.016, 7.236], [1.997, 10.018, 7.235], [-2.01, 10.025, 7.255], [-2.005, 14.034, 7.255], [0.0, 6.033, 8.79], [-0.009, 1.965, 8.781], [-4.02, 10.026, 8.811], [-4.003, 5.994, 8.814], [0.005, 9.998, 8.809], [-4.021, 14.052, 8.798], [0.008, 3.994, 10.0], [-4.02, 8.011, 10.102], [-3.995, 12.054, 10.078], [-0.022, 11.997, 10.089], [0.017, 8.01, 10.137], [3.988, 8.013, 10.128], [1.97, 3.988, 11.391], [-1.954, 3.986, 11.406], [-6.021, 8.002, 11.415], [-2.018, 8.01, 11.427], [-2.01, 12.023, 11.424], [2.004, 8.004, 11.481], [-5.807, 5.979, 12.605], [-2.264, 10.045, 12.6], [-2.316, 5.99, 12.605], [-5.692, 10.01, 12.605], [2.007, 5.99, 12.685], [2.003, 10.008, 12.706], [-0.034, 4.048, 13.099], [-6.435, 7.852, 14.262], [-1.593, 8.128, 14.218], [-4.24, 11.741, 14.501], [-3.752, 4.169, 14.671], [-4.133, 9.229, 14.602], [-3.964, 6.704, 14.568], [-4.445, 14.27, 14.789], [0.482, 9.656, 14.85], [0.77, 7.185, 14.884], [3.107, 8.682, 14.866], [1.433, 4.78, 14.985], [-6.758, 10.277, 14.985], [-1.453, 5.714, 15.057], [-2.109, 13.246, 15.05], [-1.373, 3.133, 15.063], [-1.904, 10.637, 15.067], [-1.125, 9.476, 17.335], [-3.15, 5.513, 17.175], [-1.33, 12.024, 17.254], [-3.281, 8.012, 16.811], [-5.556, 6.551, 17.279], [-3.818, 13.042, 17.18], [-3.616, 10.498, 17.119], [-5.803, 9.013, 17.203], [-4.011, 15.544, 17.199], [-6.049, 11.542, 17.206], [-0.312, 1.989, 17.185], [1.365, 8.528, 17.182], [1.714, 6.054, 17.245], [-0.576, 4.513, 17.233], [-2.897, 2.993, 17.307], [-0.902, 7.014, 17.361], [0.538, 9.674, 19.585], [-1.468, 5.697, 19.59], [-3.692, 4.191, 19.58], [-1.721, 8.216, 19.81], [-3.898, 6.726, 19.474], [-2.144, 13.23, 19.555], [-1.928, 10.701, 19.539], [-4.144, 9.187, 19.488], [-6.424, 7.696, 19.584], [-4.413, 11.7, 19.437], [-6.704, 10.184, 19.483], [3.062, 8.669, 19.448], [-4.638, 14.22, 19.536], [1.058, 4.683, 19.474], [-1.219, 3.156, 19.501], [0.797, 7.208, 19.538]]}, "structure_relaxed_in_r2scan": {"lattice_angstrom": [[4.012, 8.024, 0.0], [-8.024, 8.024, 0.0], [4.826, -1.97, 36.824]], "species": ["Zn", "Zn", "Zn", "Zn", "Zn", "Zn", "Zn", "Zn", "Zn", "Zn", "Zn", "Zn", "Zn", "Zn", "Zn", "Zn", "Zn", "Zn", "Zn", "Zn", "Zn", "Zn", "Zn", "Zn", "P", "P", "P", "P", "P", "P", "In", "In", "In", "In", "In", "In", "P", "P", "P", "P", "P", "P", "Al", "Al", "Al", "Al", "Al", "Al", "P", "P", "P", "P", "P", "P", "In", "In", "In", "In", "In", "In", "P", "P", "P", "P", "P", "P", "Al", "Al", "Al", "Al", "Al", "Al", "P", "P", "P", "P", "P", "P", "In", "In", "In", "In", "In", "In", "P", "P", "P", "P", "P", "P", "Al", "Al", "Al", "Al", "Al", "Al", "P", "P", "P", "P", "P", "P", "In", "In", "In", "In", "In", "In", "P", "P", "P", "P", "P", "P", "Al", "Al", "Al", "Al", "Al", "Al", "P", "P", "P", "P", "P", "P", "Zn", "Zn", "Zn", "Zn", "Zn", "Zn", "Zn", "Zn", "Zn", "Zn", "Zn", "Zn", "Zn", "Zn", "Zn", "Zn", "Zn", "Zn", "Zn", "Zn", "Zn", "Zn", "Zn", "Zn", "Zn", "Zn", "Zn", "Zn", "Zn", "Zn", "Zn", "Zn", "Zn", "Zn", "Zn", "Zn", "Zn", "Zn", "Zn", "Zn", "Zn", "Zn", "Zn", "Zn", "Zn", "Zn", "Zn", "Zn", "Zn", "Zn", "Zn", "Zn", "Zn", "Zn", "Zn"], "cartesian_positions_angstrom": [[-5.288, 6.498, -15.111], [-3.021, 7.975, -15.134], [-0.358, 4.458, -15.007], [-2.946, 5.435, -15.064], [-1.196, 11.972, -15.064], [-0.485, 7.037, -15.017], [-5.638, 8.996, -14.873], [1.907, 5.972, -15.0], [1.427, 10.972, -14.983], [-3.719, 12.948, -14.957], [1.693, 8.501, -14.875], [-3.892, 15.526, -14.971], [-0.854, 9.531, -14.766], [-5.936, 11.49, -14.732], [-3.379, 10.417, -14.621], [-0.15, 1.973, -14.479], [-1.543, 5.9, -12.999], [-2.614, 14.196, -12.979], [0.032, 11.914, -12.796], [0.062, 8.179, -12.689], [-4.022, 8.341, -12.761], [0.032, 3.402, -12.467], [-4.043, 11.852, -12.587], [0.012, 0.624, -12.424], [-2.015, 7.988, -11.528], [-1.953, 12.083, -11.497], [-5.949, 7.984, -11.431], [-2.036, 4.064, -11.452], [2.003, 8.063, -11.43], [-6.012, 12.012, -11.401], [2.01, 6.034, -9.904], [-1.982, 10.036, -9.908], [1.988, 10.012, -9.834], [-5.995, 10.048, -9.819], [-2.022, 6.051, -9.802], [-5.975, 5.998, -9.789], [-4.021, 14.046, -8.306], [0.021, 6.025, -8.301], [-3.97, 10.016, -8.302], [-0.016, 10.045, -8.29], [-0.002, 2.01, -8.294], [-3.997, 6.021, -8.23], [-4.005, 12.04, -7.009], [-4.012, 16.046, -6.999], [0.008, 4.02, -7.0], [0.006, 8.023, -7.0], [-3.998, 8.036, -6.97], [-4.01, 4.008, -6.966], [-2.012, 12.036, -5.69], [-6.017, 8.029, -5.696], [2.015, 4.01, -5.702], [2.008, 8.025, -5.697], [-1.995, 4.008, -5.692], [-1.991, 8.025, -5.687], [-2.006, 10.03, -4.14], [-6.018, 6.018, -4.14], [-6.018, 10.03, -4.14], [2.006, 6.018, -4.14], [2.006, 10.03, -4.14], [-2.006, 6.018, -4.14], [0.0, 10.03, -2.588], [-4.012, 6.018, -2.588], [-4.012, 10.03, -2.588], [-4.012, 14.041, -2.588], [0.0, 2.006, -2.588], [0.0, 6.018, -2.588], [0.0, 12.035, -1.294], [-4.012, 8.024, -1.294], [-4.012, 12.035, -1.294], [0.0, 0.0, -1.294], [0.0, 4.012, -1.294], [0.0, 8.024, -1.294], [-2.006, 12.035, 0.0], [-6.018, 8.024, 0.0], [2.006, 4.012, 0.0], [2.006, 8.024, 0.0], [-2.006, 4.012, 0.0], [-2.006, 8.024, 0.0], [-2.006, 10.03, 1.552], [-6.018, 6.018, 1.552], [-6.018, 10.03, 1.552], [2.006, 6.018, 1.552], [2.006, 10.03, 1.552], [-2.006, 6.018, 1.552], [0.0, 10.03, 3.104], [-4.012, 6.018, 3.104], [-4.012, 10.03, 3.104], [-4.012, 14.041, 3.104], [0.0, 2.006, 3.104], [0.0, 6.018, 3.104], [0.0, 12.035, 4.398], [-4.012, 8.024, 4.398], [-4.012, 12.035, 4.398], [0.0, 0.0, 4.398], [0.0, 4.012, 4.398], [0.0, 8.024, 4.398], [-2.006, 12.031, 5.7], [-6.015, 8.014, 5.695], [2.005, 4.005, 5.694], [2.004, 8.018, 5.684], [-2.007, 4.01, 5.693], [-2.009, 8.024, 5.695], [-2.013, 6.017, 7.246], [-6.015, 10.019, 7.246], [2.004, 6.017, 7.24], [1.996, 10.02, 7.238], [-2.015, 10.025, 7.259], [-2.003, 14.035, 7.261], [-0.003, 6.031, 8.789], [-0.01, 1.971, 8.779], [-4.022, 10.031, 8.814], [-4.004, 5.997, 8.816], [0.001, 9.997, 8.803], [-4.023, 14.057, 8.797], [-0.003, 3.995, 10.007], [-4.025, 8.013, 10.11], [-4.002, 12.062, 10.085], [-0.034, 11.992, 10.088], [0.019, 8.01, 10.14], [3.988, 8.018, 10.134], [1.953, 4.008, 11.402], [-1.968, 3.968, 11.413], [-6.022, 8.031, 11.41], [-2.016, 7.997, 11.422], [-2.017, 12.034, 11.42], [2.003, 8.008, 11.48], [-5.76, 6.009, 12.572], [-2.284, 10.042, 12.562], [-2.314, 5.978, 12.613], [-5.719, 10.029, 12.624], [1.934, 6.009, 12.696], [2.032, 9.991, 12.725], [-0.063, 4.031, 13.126], [-6.407, 7.838, 14.318], [-1.573, 8.127, 14.193], [-4.292, 11.72, 14.57], [-3.731, 4.18, 14.732], [-4.097, 9.205, 14.564], [-3.954, 6.702, 14.575], [-4.444, 14.27, 14.776], [0.482, 9.667, 14.897], [0.842, 7.224, 14.893], [3.15, 8.683, 14.868], [1.404, 4.796, 15.017], [-6.756, 10.284, 14.976], [-1.347, 5.703, 14.988], [-2.121, 13.227, 14.978], [-1.375, 3.133, 15.096], [-1.9, 10.663, 15.0], [-1.12, 9.492, 17.292], [-3.136, 5.519, 17.111], [-1.34, 12.036, 17.27], [-3.324, 8.018, 16.93], [-5.588, 6.551, 17.195], [-3.812, 13.058, 17.209], [-3.609, 10.518, 17.093], [-5.834, 9.012, 17.173], [-4.057, 15.554, 17.281], [-6.063, 11.539, 17.222], [-0.337, 1.994, 17.225], [1.391, 8.531, 17.25], [1.695, 6.05, 17.277], [-0.591, 4.52, 17.296], [-2.911, 3.002, 17.311], [-0.885, 7.035, 17.306], [0.542, 9.669, 19.564], [-1.453, 5.699, 19.562], [-3.676, 4.195, 19.557], [-1.741, 8.194, 19.726], [-3.89, 6.72, 19.395], [-2.114, 13.234, 19.56], [-1.926, 10.691, 19.542], [-4.141, 9.175, 19.406], [-6.419, 7.698, 19.564], [-4.383, 11.689, 19.431], [-6.681, 10.179, 19.467], [3.057, 8.671, 19.516], [-4.621, 14.214, 19.535], [1.104, 4.682, 19.482], [-1.219, 3.156, 19.522], [0.809, 7.205, 19.533]]}}], "notes_on_the_results": {"notes": ["in cells 1, 2, 3 and 4 the two interfaces together are rich in the semiconductor's anions, as the search could choose among a face's endings and add atoms; a real contact with fewer to draw on could have another barrier", "in 2 of its 4 cells the two crystals have mixed, so the interface isn't abrupt: the barrier there is that of the mixed layer found, and not of the contact's own crystal and face, and the interface energy includes the heat of that reaction, as far as this thin cell and short search let it go", "the search could add or remove atoms at the chemical potentials given, as if from a reservoir, and the interface energy includes what that gained; had the two crystals been their only source, with pure elements left over or the alloy's proportions shifted, the same cells would give 0.63 J/m², or less if those elements reacted in turn", "in cells 1 and 2 the thin contact has sheared, changed its structure or lost its order, as most atoms in its middle have left its crystal's sites, and the interface energy includes what that gained", "the learned potential has this contact's own cell up to 12% from r²SCAN's, so its choice of cells, and the strain energy that the interface energy rests on, are less sure", "along (001) this ordered alloy is a stack of pure planes, and the search tried only three of each face's four endings, so which parent compound's layer meets the contact, and a surplus of up to a plane, may come from that limit or from only a slight preference"]}, "run_times": ["structure search with the learned potential PET-MAD, 5 runs (127 to 193 atoms): 792 to 1,278 s each on 16 vCPUs (AMD EPYC, Intel Xeon).", "r²SCAN relaxation in our DFT code, 4 runs (127 to 193 atoms): 104 to 330 s each on 16 vCPUs (AMD EPYC, Intel Xeon).", "r²SCAN single point in our DFT code (127 atoms): 498 s on 16 vCPUs (AMD EPYC).", "r²SCAN single point in our DFT code, 2 runs (181 to 186 atoms): 241 to 243 s each on 60 vCPUs (AMD EPYC).", "r²SCAN single point in our DFT code (193 atoms): 219 s on 16 vCPUs (AMD EPYC)."]}